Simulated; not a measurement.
{"step": "Ru(C2H5)Cp(CO)2* → Ru(C2H5)Cp(CO)* + CO*", "covered_by": "C2H5*, 5 in the cell, or 3.1 a nm²", "abbreviations": {"Cp": "cyclopentadienyl, C5H5"}, "face": "Ru(0001)", "about": "Part of a network of reactions for the thermal atomic layer deposition of Ru on itself. The slab was cut from the crystal at rev-vdW-DF2's lattice (a = 2.711, c = 4.276 Å), and is 6.4 Å thick, with its lowest 50% of atoms held. In rev-vdW-DF2's tests of this slab with Cl, CO and an adatom, a finer k-mesh than the energies' moved an energy of adsorption by up to 0.01 eV (0.5%), a wider cell (where the site was the same) by 0.01 eV (0.6%), and more held layers by 0.07 eV (3.3%), where the percentages are of those energies' mean size.", "method": "Plane-wave PAW DFT in our DFT code. rev-vdW-DF2 made the structures and vibrations, from starts that learned potentials proposed, and r²SCAN+rVV10, optB88-vdW and RPBE are single points on those structures. optB88-vdW is close kin to rev-vdW-DF2, so their agreement shows little. RPBE has no dispersion, so it binds large fragments too weakly, to the slab and to each other. A star marks what is adsorbed. Energies are electronic, with no zero-point energy unless they say so. PET-MAD ran with D3 dispersion. The slab is Ru100, with its lowest 50 atoms held, in a cell of 1.59 nm² by 25 Å, with a dipole correction. Its k-mesh is 2×2 shifted for structures and 3×3 shifted for energies, which are extrapolated from a Gaussian smearing of 0.2 eV. Each energy had a search for lower electronic states. rev-vdW-DF2's also tested for a magnet, and the other methods have spin only where it found one. In a bond or a structure the slab's atoms are marked (s) and the layer's (l), and z is from the slab's highest atom under the layer alone. Atoms count as bonded within 1.22 times the sum of their covalent radii plus 0.1 Å, and hollows of different stacking aren't told apart. Wavenumbers are with the slab held still, so by the reduced mass the stretch of a bond to one of its atoms is too low, by up to about half where that atom is much the lighter. The layer is held still too, so the stretch of a heavy atom's bond to one of its light atoms can be several times too low. The layer's copies are spectators, and whatever the equation names is added to them. Every structure has that same count, which stay whole on the slab but are arranged anew, and its energy is taken against the layer alone, as its own search arranged it, which needn't be the lowest way. What is added can squeeze the spectators into the rest of a small cell, which can cost more than on a wide face at this coverage. Only a metal atom that is added, bare or in a complex, may bond to spectators, and not if one of its ligands is their like. Any other bond to one counts as another species, and so as another step. Whether such a layer would form, or last at a process's temperature, isn't tested here. Each reactant and product is at its lowest found, in a cell of its own with the whole layer. But Ru(C2H5)Cp(CO)2* was sought by landing the free molecule, so a lower form may lie behind a barrier. A path may pass through such a form, and the values still count from the given one.", "the_layer_alone_in_rev-vdW-DF2": {"copies_by_their_bonds": {"C to 3 Ru; H to 1 Ru (×2)": 4, "C to 2 Ru; H to 1 Ru": 1}}, "search": "The learned potential PET-MAD began 18 scans and 40 guesses with the bonds half made, tried tops in 64 further arrangements of the spectators, and refined the lowest. DFT tried 4 of its lowest paths, and a lower one may exist. Moves between sites, of the spectators too, are taken to be faster than the step.", "known_errors": ["Against 15 barriers of small molecules on Ru, Rh, Ir and NiAl, derived from measurements (three are those of functionals that match molecular beams, one of them RPBE), the mean absolute error was 0.41 eV (46% of the mean size) in rev-vdW-DF2, 0.50 (55%) in r²SCAN+rVV10, 0.35 (39%) in optB88-vdW and 0.16 (18%) in RPBE. On average rev-vdW-DF2 put the 7 from the gas 0.56 eV (77%) too low, the 5 splittings on the surface 0.29 eV (31%) too low and the 3 recombinations 0.28 eV (22%) too high. In rev-vdW-DF2, 29 differences between them of over 0.2 eV (0.87 on average) were 58% off, and 86% had the right sign. So rev-vdW-DF2 missed our pass mark (0.2 eV and 25%, with differences under 50% off and 85% right in sign). RPBE met it. Trends between faces are barely tested. No measured case had a halogen, a precursor or a large ligand, or was on Mo or a silicide.", "In all 26 whole reactions that were checked against tabulated enthalpies (of metal halides, carbonyls and RuO₄), all four methods put the way from the gaseous precursor to the film too far uphill, by a mean 1.6 to 1.9 eV a molecule (47% to 57% of the mean size). Their spread doesn't show this error, and how it's shared among the steps is unknown.", "That check is of clean faces. Among spectators only two values were checked, water's binding among O on Ru and CO's barrier to burning among O on Rh (with 0.44 of a layer, against the measured 0.5), and the mean absolute error was 0.18 eV (20% of the mean size) in rev-vdW-DF2, 0.33 (37%) in r²SCAN+rVV10, 0.18 (21%) in optB88-vdW and 0.27 (30%) in RPBE. These are too few for a pass.", "A lower arrangement may exist. A fragment that is no step's reactant has seldom had such a start.", "Of 161 random states and tops on covered faces, a search twice as long from another seed found one lower by over 0.1 eV for 29 (18%), by 1.12 eV at most, and only a higher one for 25. It found one for 1 of the 2 that had none.", "In 14 random cases with no spin in the narrower cells, VASP's r²SCAN+rVV10 gave the saddles' heights over their two ends within 0.008 eV of this program's on average (1.0% of their mean size), and 0.04 eV at worst."], "outcome": "The top is a saddle that was converged on DFT's forces, with a negative curvature along its mode. DFT relaxations from its two sides gave the structures before and after it. Those could stop at 0.05 eV/Å, so either may be a shelf and no true minimum.", "top_above_the_reactants_eV": {"covered": {"rev-vdW-DF2": 0.57, "r²SCAN+rVV10": 0.63, "optB88-vdW": 0.4, "RPBE": 0.49, "range": "0.23 eV, 44% of their mean size (0.23 eV without RPBE)"}, "clean": {"rev-vdW-DF2": 0.13, "r²SCAN+rVV10": 0.14, "optB88-vdW": 0.05, "RPBE": 0.06}}, "top_above_the_free_molecule_eV": {"covered": {"rev-vdW-DF2": -2.16, "r²SCAN+rVV10": -2.62, "optB88-vdW": -2.35, "RPBE": 0.68, "range": "3.30 eV, 169% of their mean size (0.46 eV without RPBE)", "signs": "differ, but only by RPBE's"}, "clean": {"rev-vdW-DF2": -2.68, "r²SCAN+rVV10": -3.17, "optB88-vdW": -2.59, "RPBE": -0.29}}, "rise_of_the_top_from_the_clean_face_eV": {"rev-vdW-DF2": 0.52, "r²SCAN+rVV10": 0.55, "optB88-vdW": 0.24, "RPBE": 0.96, "range": "0.72 eV, 127% of their mean size (0.31 eV without RPBE)", "signs": "agree"}, "rates": {"about": "By transition-state theory, at kT/h over the highest in free energy of the top and the two sides, with no tunnelling, diffusion or count of equivalent paths. Where two fragments meet, a constant is per site, and is to be multiplied by both coverages. The adsorbate's atoms vibrate harmonically on a rigid slab, with imaginary modes and those under 50 cm⁻¹ raised to that, which understates the entropy of what is loosely bound. They leave out the layer's own vibrations and the entropy of its arrangements. The products apart have no energy here, so no rise to them is counted.", "°C": [200, 300, 400], "forward": {"rev-vdW-DF2_zero_point_change_to_the_top_eV": -0.05, "rev-vdW-DF2_prefactor_over_the_top_at_300_°C_per_s": "2.0e+13", "log10_rate_constant_per_s": {"rev-vdW-DF2": [7.8, 8.8, 9.5], "r²SCAN+rVV10": [7.1, 8.3, 9.0], "optB88-vdW": [9.5, 10.2, 10.7], "RPBE": [8.6, 9.5, 10.1], "range": [2.4, 1.9, 1.7], "range_without_RPBE": [2.4, 1.9, 1.7]}}, "from_the_gas": {"about": "Of an ideal gas that is trapped at every collision, and then either leaves or takes this step, on 15 sites a nm². It assumes a free way to where the path begins, which may be a ready hole in the layer, so the real chance may be orders of magnitude lower.", "collisions_per_site_and_s_at_10_Pa": [5100.0, 4600.0, 4300.0], "log10_chance_per_collision_if_the_way_in_is_free": {"rev-vdW-DF2": [0.0, 0.0, 0.0], "r²SCAN+rVV10": [0.0, 0.0, 0.0], "optB88-vdW": [0.0, 0.0, 0.0], "RPBE": [-13.3, -12.0, -11.1], "range": [13.3, 12.0, 11.1], "range_without_RPBE": [0.0, 0.0, 0.0]}}}, "in_rev-vdW-DF2": {"apart": {"Ru(C2H5)Cp(CO)2*": "Ru to 3 Ru; C to 3 Ru (×2); O to 1 Ru (×2)"}, "along_the_path": {"before": {"eV_against_the_top_on_the_structures_mesh": -0.09, "parting_Ru1–C21_Å": 2.08, "bonded": "Ru to 3 Ru; C to 3 Ru; O to 1 Ru; C to 1 Ru"}, "top": {"eV_against_the_top_on_the_structures_mesh": 0.0, "parting_Ru1–C21_Å": 2.49, "bonded": "Ru to 3 Ru; C to 3 Ru; O to 1 Ru; C to 2 Ru"}, "after": {"eV_against_the_top_on_the_structures_mesh": -0.45, "parting_Ru1–C21_Å": 3.28, "bonded": "Ru to 3 Ru; H to 1 Ru; C to 2 Ru; O to 1 Ru; C to 3 Ru"}}, "at_the_top": {"bonds_to_the_slab_Å": {"Ru1–Ru(s)": [2.72, 2.81, 2.96], "C19–Ru(s)": [2.08, 2.26, 2.37], "O20–Ru(s)": [2.14], "C21–Ru(s)": [1.89, 2.53]}, "own_bonds_Å": {"Ru1–C2": 2.19, "C2–C5": 1.52, "Ru1–C9": 2.28, "Ru1–C11": 2.31, "C9–C11": 1.42, "Ru1–C13": 2.28, "C11–C13": 1.43, "Ru1–C15": 2.23, "C13–C15": 1.43, "Ru1–C17": 2.24, "C9–C17": 1.42, "C15–C17": 1.44, "Ru1–C19": 1.99, "C19–O20": 1.26, "Ru1–C21": 2.49, "C21–O22": 1.2}, "bader_charge_e": -0.88, "bader_charges_e": {"Ru1": 0.62, "C2": -0.15, "C5": 0.03, "C9": -0.07, "C11": -0.09, "C13": -0.1, "C15": -0.1, "C17": -0.09, "C19": 0.36, "O20": -1.08, "C21": 0.66, "O22": -1.15}, "work_function_eV": {"the_layer_alone": 3.94, "with_it": 3.85}, "wavenumbers_cm-1": "136i 50 59 69 71 92 107 135 144 159 166 201 213 256 276 296 306 321 338 364 388 412 434 455 538 562 567 661 793 803 814 815 830 879 884 914 939 989 997 1008 1039 1048 1107 1129 1193 1241 1334 1346 1348 1354 1373 1403 1410 1422 1427 1710 2703 2895 2943 2963 2977 3084 3126 3141 3153 3159", "to_the_nearest_spectators_Å": ["H16–H(l) 2.34", "H14–H(l) 2.45", "O20–H(l) 2.55"], "structure_Å": "Ru1 0.00 0.00 2.39; C2 -1.24 -1.69 3.03; H3 -1.96 -1.27 3.75; H4 -1.84 -2.03 2.15; C5 -0.50 -2.88 3.60; H6 0.14 -3.37 2.85; H7 -1.20 -3.65 3.97; H8 0.15 -2.60 4.45; C9 -0.05 0.34 4.65; H10 -0.62 -0.30 5.32; C11 -0.54 1.53 4.04; H12 -1.54 1.94 4.15; C13 0.50 2.06 3.21; H14 0.45 2.98 2.63; C15 1.63 1.19 3.33; H16 2.58 1.33 2.82; C17 1.29 0.13 4.22; H18 1.93 -0.70 4.51; C19 1.34 -1.20 1.55; O20 2.40 -1.69 2.03; C21 -2.32 0.61 1.74; O22 -3.15 0.70 2.60; Ru(s) 0.03 -1.80 0.05; Ru(s) -1.37 0.56 0.10; Ru(s) 1.34 0.58 -0.01; Ru(s) 2.77 -1.83 -0.08; Ru(s) -4.09 0.54 -0.08; H(l) 4.38 0.23 1.79; H(l) 2.76 3.78 2.71; H(l) 3.08 -4.12 2.46"}}, "notes": ["In RPBE the reactant lies above the free molecule at this structure, so barriers and rates from that state mean little there."], "doubts": ["The barrier to getting through the layer from the gas has no estimate here, and may be what limits this step."], "run_times": ["a search for a fragment's layers with the learned potential PET-MAD (226 atoms): 10,704 s on 16 vCPUs (Intel Xeon).", "anneals by molecular dynamics, and relaxations with a learned potential, and not DFT (135 atoms): 121 s on one shared H100.", "relaxations with a learned potential, and not DFT (135 atoms): 3 s on one shared H100.", "rev-vdW-DF2 relaxation of a slab in our DFT code, 4 runs (135 atoms): 210 to 1,874 s each on 16 vCPUs (AMD EPYC, Intel Xeon).", "rev-vdW-DF2 single point on a slab in our DFT code, with a search for lower electronic states, 3 runs (135 to 157 atoms): 62 to 3,025 s each on 16 vCPUs (AMD EPYC, Intel Xeon).", "a search for a fragment's poses with the learned potential PET-MAD (122 atoms): 853 s on 16 vCPUs (AMD EPYC).", "a search for a step's saddles with the learned potential PET-MAD, 2 runs (122 to 157 atoms): 1,412 to 2,431 s each on 16 vCPUs (AMD EPYC, Intel Xeon).", "a search for a fragment's poses among spectators with the learned potential PET-MAD (157 atoms): 1,832 s on 16 vCPUs (AMD EPYC).", "rev-vdW-DF2 search for a saddle and its ends in our DFT code, with the learned potential PET-MAD choosing the steps (157 atoms): 3,540 s on 16 vCPUs (AMD EPYC).", "r²SCAN+rVV10 single point on a slab in our DFT code, with a search for lower electronic states, 2 runs (135 to 157 atoms): 922 to 1,338 s each on 16 vCPUs (Intel Xeon).", "optB88-vdW single point on a slab in our DFT code, with a search for lower electronic states, 2 runs (135 to 157 atoms): 190 to 308 s each on 16 vCPUs (Intel Xeon).", "RPBE single point on a slab in our DFT code, with a search for lower electronic states, 2 runs (135 to 157 atoms): 105 to 321 s each on 16 vCPUs (AMD EPYC, Intel Xeon).", "rev-vdW-DF2 force constants of an adsorbate by finite differences in our DFT code, 4 runs (157 atoms): 1,356 to 3,428 s each on 16 vCPUs (AMD EPYC, Intel Xeon)."]}